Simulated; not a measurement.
{"formula": "Fe2PtCu", "space_group": "P4/mmm", "property": "magnetic ground state among collinear orders", "method": {"name": "r²SCAN", "program": "dft", "known_error": "On metals of V to Ni other than oxides and halides in our tests, it told rightly whether a magnet has a net moment or is an antiferromagnet in 82 of 96, made strong magnets' net moments 14% too large on average, and gave moments to 13 of 22 that have no magnetic order. Its competing phases and elements may have used any of our builds. Put on one zero, their energies agreed within 0.13 meV per atom in nine of ten, but about one magnetic run in fifty ended in another state."}, "notes": ["The moments are spins alone, and a site's is that within a sphere whose radius is about 0.4 of its atom's shortest bond.", "The values with spin–orbit coupling rest on a further run, with no atom moved and the spins started along c. All the others leave it out.", "Moments that are too large can reverse the polarisation's sign, as they do in iron.", "r²SCAN puts the magnetic metals Cr, Fe and Co too low in energy beside many of their compounds, so one that has been made can seem unstable, most of all where that element is among its competing phases.", "In our tests r²SCAN made most magnetic metals' net moments too large, a few by over half. A weak moment can be several times too large, and even a large one may not be real."], "caution": "Some of these results are doubtful; see the notes after them.", "structure": {"cell": {"a": 3.651, "c": 3.853}, "sites": [["Fe", "2e", 0, 0.5, 0.5], ["Pt", "1a", 0, 0, 0], ["Cu", "1c", 0.5, 0.5, 0]], "relaxed_in": "r²SCAN", "starting_structure": "a calculated one from the Alexandria database"}, "values": {"magnetic_order": "ferromagnetic", "kind_of_order_is_decided_in_this_method": true, "net_moment_μB_per_formula_unit": 6.47, "magnetisation_T": 1.47, "site_moments_μB": {"Fe": 3.1, "Pt": 0.36, "Cu": 0.13}, "spin_polarisation_at_fermi_level_percent": -62, "with_spin_orbit": {"sizes_of_spin_moments_μB": {"Fe": 3.09, "Pt": 0.35}, "net_spin_moment_μB_per_formula_unit": 6.43}, "without_it_on_the_same_k_points": {"sizes_of_spin_moments_μB": {"Fe": 3.1, "Pt": 0.36}, "net_spin_moment_μB_per_formula_unit": 6.45}, "list_of_orders": [{"order": "parallel spins", "energy_meV_per_magnetic_atom": 0}, {"order": "spins opposed in none of the Fe–Fe pairs at 2.58 Å, none at 3.65 Å and half at 3.86 Å", "energy_meV_per_magnetic_atom": 33}, {"order": "spins opposed in none of the Fe–Fe pairs at 2.58 Å, none at 3.65 Å and all at 3.86 Å", "energy_meV_per_magnetic_atom": 62}, {"order": "spins opposed in half of the Fe–Fe pairs at 2.58 Å, half at 3.65 Å and none at 3.86 Å", "energy_meV_per_magnetic_atom": 181}, {"order": "spins opposed in all of the Fe–Fe pairs at 2.58 Å, none at 3.65 Å and all at 3.86 Å", "energy_meV_per_magnetic_atom": 285}]}, "ground_state": {"method": "r²SCAN", "program": "dft", "energy_above_hull_meV_per_atom": 27}, "notes_on_the_results": {"notes": ["By their coarse meshes of k-points, the list's energies can be several meV off.", "The polarisation is averaged over about 0.1 eV, and is negative since it favours the minority spin.", "This is the lowest state found from 12 collinear starts. The list's distances and energies, per Fe, are from rougher runs with fewer k-points, on the structure relaxed from parallel spins. With the two compared states relaxed and with the full k-points, the best other state of short period (spins opposed in none of the pairs at 2.58 Å, none at 3.65 Å and all at 3.86 Å) lies 58 meV per Fe higher. An order that turns over less often, as with two layers up and two down, or unevenly, as with one spin in four, lies closer to parallel spins, at +33 meV per Fe in the rougher runs, but isn't counted as the best other state. The list leaves out further states, from +221 up."]}}